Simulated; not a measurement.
{"material": "amorphous SiO₂/largely crystalline HfO₂ with an oxide layer of Ge", "family": "dipole layers between amorphous silica and largely crystalline hafnia", "design": {"dopant": "Ge", "codopant": null, "share": 50}, "added_cations_1e14_per_cm2": {"Ge": 7.26}, "method": "Learned potentials made this structure. NEP89 quenched the two films, and PET-MAD relaxed them, and then, with every mass set to 25 u, melted the middle of the stack at 5000 K, held it at 3200 K for 4.5 ps, cooled it to 1400 K in 9 ps and then to 100 K, and relaxed it. r²SCAN at 500 eV (PAW, Γ point, dipole correction) then relaxed it for up to 12 steps, towards 0.12 eV/Å. Atoms tagged 0 stayed where the potentials put them, and those tagged 2 moved as one body. The undoped stacks' and crystalline oxides' values were calculated beforehand in the DFT code, with the same PAW files. A threshold shift is the vacuum step of a blank, which is the same stack with a layer of HfO₂, less this stack's.", "check_against_measurements": "This method missed its check: for six elements, differences between mean shifts were 0.32 V off, where 0.25 was allowed and predicting no change gives 0.44. That supports a large change's direction, and not its size. The other quantities are unchecked. No measured shift was compared for Ge.", "limits": "There is no silicon channel, gate metal or fixed charge, and the layer was put at the interface by hand. The potentials have no explicit long-range electrostatics. PET-MAD's energies favour large dipoles more than r²SCAN's do, so it probably exaggerates differences between layers. The slab's free faces can set its gap. The melt's height is fixed by an assumed volume for each oxide, which the added thickness mostly repeats.", "note": "This is one small glass. Its step scatters from glass to glass by 0.6 to 1.2 V, depending on the layer, so only the mean of many is a prediction. A state's shares are as the DFT code divides it among the atoms, and another division would give other shares.", "zero_of_the_shifts": "The blank only adds HfO₂ to HfO₂, which should shift nothing, yet its vacuum step lies 0.26 ± 0.05 V from that of the stack with no layer, for an unknown cause. So the zero of these shifts is unsure by about that much, and those from the blank were mostly more negative than the measured ones.", "threshold_shift_of_all_cells_V": {"mean": 0.011, "standard_error": 0.078, "cells": 122, "mean_from_the_stack_with_no_layer": 0.277}, "r2SCAN": {"vacuum_step_hafnia_less_silica_eV": -1.043, "slab_gap_eV": 3.936, "highest_filled_state_shares": {"Si": 0.0, "O": 0.95, "Hf": 0.05, "Ge": 0.0}, "lowest_empty_state_shares": {"Si": 0.05, "O": 0.61, "Hf": 0.05, "Ge": 0.3}, "threshold_shift_V": -0.43, "largest_force_left_eV_per_angstrom": 0.108, "dopants": {"Ge": {"effective_coordination_number": 4.09, "oxygen_bond_angstrom": 1.763, "share_of_its_oxygens_on_Si": 0.39, "share_of_its_oxygens_on_Hf": 0.46}}, "Si_O_Si_bridges": 41, "oxygens_on_one_Si": 14, "O_O_bonds": 0}, "structure_from_the_learned_potentials": {"cell_angstrom": [10.5, 10.5, 29.0], "elements": "Si Si O O O O O Si O O Si O O O Si O O O Si O O Si Si O O O O Si O O O O Si O Si O Si O Si O O O O O Si O Si Si Si O O Si Si O O O O O O Si O O O O O Si O Si Si O Si O O O O Hf O Hf Hf Hf O O O O O O Hf Hf Hf O O O Hf Hf Hf O O O O O Hf O O O O Hf Hf O O Hf O Hf O O O Hf Hf O O O Hf Hf O O Hf O Hf Hf O Hf O Hf O O O O O O O O O O O O Ge Ge O Ge O O O Ge O O O O O Ge Ge O O Ge O O Ge O O O", "tags": "000111010100000011001001000110110001111011011111100000000101101100010110222122122112112112122112112122221111222212121212121111222122111111112222111111111111111111111111", "positions_angstrom": [[7.484, 8.54, 6.13], [7.099, 0.85, 6.118], [1.597, 6.34, 5.787], [5.921, 8.797, 11.361], [5.721, 3.162, 11.35], [8.242, 10.292, 11.59], [4.735, 9.194, 8.796], [1.871, 9.322, 11.515], [6.748, 2.186, 5.252], [9.645, 1.92, 11.07], [2.865, 2.581, 6.255], [6.34, 3.605, 7.362], [8.898, 7.745, 6.176], [1.711, 3.65, 5.818], [1.023, 4.974, 6.429], [5.766, 0.5, 7.018], [9.181, 8.824, 13.603], [5.761, 0.737, 12.006], [5.43, 6.338, 5.893], [4.28, 2.982, 5.614], [6.621, 3.861, 15.253], [6.027, 9.98, 8.268], [9.657, 0.68, 7.948], [9.893, 4.459, 9.695], [5.428, 6.012, 7.508], [2.886, 7.628, 7.744], [1.308, 4.886, 8.031], [5.188, 4.532, 10.693], [1.077, 6.123, 10.562], [9.919, 5.189, 6.237], [6.65, 0.206, 9.567], [4.874, 5.534, 11.912], [6.574, 5.019, 8.145], [10.076, 2.051, 8.743], [5.82, 3.424, 5.821], [1.565, 2.935, 10.096], [6.676, 10.225, 11.103], [1.293, 2.028, 17.815], [0.015, 7.931, 13.637], [6.456, 7.503, 5.463], [3.835, 1.677, 10.299], [9.234, 3.992, 14.462], [7.07, 8.876, 7.678], [6.564, 0.653, 15.337], [3.906, 5.87, 13.172], [6.389, 5.022, 9.735], [8.207, 4.006, 15.729], [4.724, 1.933, 11.648], [9.628, 0.3, 10.807], [3.097, 2.569, 7.854], [2.08, 8.963, 5.658], [1.762, 10.338, 6.488], [2.645, 7.499, 6.139], [8.332, 1.097, 7.138], [2.472, 10.2, 7.932], [7.482, 9.965, 5.318], [10.321, 6.966, 8.188], [2.395, 8.715, 10.094], [4.007, 6.961, 5.45], [0.395, 5.669, 9.149], [3.275, 9.912, 12.16], [2.395, 1.121, 5.734], [9.461, 10.229, 9.271], [3.855, 4.228, 9.804], [0.201, 0.15, 6.818], [9.241, 6.435, 7.066], [7.943, 5.784, 7.758], [10.434, 2.937, 10.024], [3.154, 8.936, 8.666], [0.619, 10.35, 11.296], [3.043, 2.852, 9.448], [5.884, 4.93, 5.165], [5.656, 4.203, 21.818], [5.659, 7.704, 21.811], [8.184, 0.71, 22.012], [0.285, 7.76, 19.679], [8.181, 7.708, 22.009], [4.4, 0.703, 23.395], [5.263, 0.679, 19.667], [9.65, 4.206, 23.407], [2.93, 7.7, 22.002], [4.129, 7.299, 18.135], [3.663, 0.729, 18.217], [0.409, 0.716, 21.814], [6.724, 0.645, 18.27], [1.649, 6.052, 20.25], [4.401, 4.202, 23.401], [8.091, 2.242, 18.493], [3.093, 9.181, 18.009], [5.69, 2.456, 23.775], [9.788, 5.816, 19.378], [0.406, 4.204, 21.824], [9.65, 7.707, 23.396], [8.135, 6.051, 18.289], [0.598, 4.186, 19.726], [3.25, 2.449, 23.83], [9.328, 0.571, 18.568], [6.799, 2.408, 20.188], [0.442, 9.458, 23.758], [8.982, 9.84, 16.162], [1.818, 9.454, 22.291], [0.408, 7.702, 21.814], [2.934, 0.707, 22.005], [3.251, 9.452, 23.816], [9.592, 7.939, 17.786], [0.638, 0.904, 19.337], [5.672, 4.204, 19.685], [4.293, 5.753, 19.949], [8.5, 5.962, 23.829], [9.653, 0.708, 23.399], [5.661, 0.714, 21.816], [1.814, 2.454, 22.304], [1.193, 9.86, 17.312], [5.689, 9.455, 23.763], [4.37, 2.648, 19.568], [7.066, 5.956, 22.3], [3.124, 2.683, 17.934], [8.181, 4.207, 22.021], [4.745, 4.305, 17.524], [3.251, 5.956, 23.827], [5.498, 7.636, 19.681], [7.068, 9.458, 22.299], [1.711, 2.496, 20.223], [9.695, 2.829, 19.552], [8.063, 9.453, 18.6], [7.283, 4.204, 18.44], [4.399, 7.701, 23.391], [1.814, 5.951, 22.303], [8.503, 9.457, 23.827], [8.232, 10.405, 14.423], [0.44, 5.958, 23.775], [7.066, 2.458, 22.306], [1.481, 9.557, 19.972], [9.343, 1.353, 13.78], [6.699, 9.441, 20.161], [6.862, 6.016, 20.133], [6.947, 7.72, 18.188], [1.31, 2.375, 14.413], [4.265, 9.324, 19.71], [9.253, 8.94, 20.048], [8.502, 2.456, 23.835], [5.69, 5.955, 23.767], [0.442, 2.453, 23.778], [2.93, 4.203, 22.018], [5.076, 10.245, 15.335], [0.858, 5.457, 12.2], [0.59, 8.023, 15.173], [4.659, 8.882, 12.611], [8.557, 2.723, 16.636], [3.839, 7.473, 13.175], [3.722, 2.896, 15.766], [10.457, 8.898, 16.546], [1.228, 8.315, 12.6], [5.699, 9.268, 13.965], [2.159, 4.58, 18.302], [2.418, 5.272, 12.954], [10.248, 6.388, 13.17], [10.262, 2.836, 13.676], [5.019, 4.216, 15.801], [4.527, 9.249, 16.606], [8.418, 5.452, 16.433], [2.899, 6.144, 18.835], [0.216, 3.805, 12.231], [3.787, 2.413, 12.886], [2.994, 2.0, 14.375], [1.754, 7.461, 18.22], [4.421, 5.356, 14.628], [3.499, 0.404, 14.809]]}, "structure_after_r2SCAN": {"cell_angstrom": [10.5, 10.5, 29.0], "elements": "Si Si O O O O O Si O O Si O O O Si O O O Si O O Si Si O O O O Si O O O O Si O Si O Si O Si O O O O O Si O Si Si Si O O Si Si O O O O O O Si O O O O O Si O Si Si O Si O O O O Hf O Hf Hf Hf O O O O O O Hf Hf Hf O O O Hf Hf Hf O O O O O Hf O O O O Hf Hf O O Hf O Hf O O O Hf Hf O O O Hf Hf O O Hf O Hf Hf O Hf O Hf O O O O O O O O O O O O Ge Ge O Ge O O O Ge O O O O O Ge Ge O O Ge O O Ge O O O", "tags": "000111010100000011001001000110110001111011011111100000000101101100010110222122122112112112122112112122221111222212121212121111222122111111112222111111111111111111111111", "positions_angstrom": [[7.484, 8.54, 6.13], [7.099, 0.85, 6.118], [1.597, 6.34, 5.787], [5.999, 8.747, 11.31], [5.874, 2.988, 11.154], [8.309, 10.291, 11.609], [4.735, 9.194, 8.796], [1.91, 9.364, 11.469], [6.748, 2.186, 5.252], [9.642, 1.941, 11.057], [2.865, 2.581, 6.255], [6.34, 3.605, 7.362], [8.898, 7.745, 6.176], [1.711, 3.65, 5.818], [1.023, 4.974, 6.429], [5.766, 0.5, 7.018], [9.343, 8.757, 13.638], [5.773, 0.635, 12.01], [5.43, 6.338, 5.893], [4.28, 2.982, 5.614], [6.952, 4.165, 15.156], [6.027, 9.98, 8.268], [9.657, 0.68, 7.948], [9.916, 4.469, 9.708], [5.428, 6.012, 7.508], [2.886, 7.628, 7.744], [1.308, 4.886, 8.031], [5.299, 4.418, 10.685], [1.167, 6.112, 10.526], [9.919, 5.189, 6.237], [6.686, 0.183, 9.567], [5.092, 5.317, 11.992], [6.574, 5.019, 8.145], [10.076, 2.051, 8.743], [5.82, 3.424, 5.821], [1.59, 2.903, 10.043], [6.746, 10.179, 11.102], [1.866, 2.063, 17.743], [0.191, 7.877, 13.612], [6.456, 7.503, 5.463], [3.842, 1.608, 10.284], [9.469, 4.012, 14.299], [7.07, 8.876, 7.678], [6.895, 0.576, 14.999], [4.051, 5.827, 13.12], [6.439, 5.027, 9.729], [8.543, 4.155, 15.622], [4.802, 1.862, 11.589], [9.666, 0.328, 10.789], [3.097, 2.569, 7.854], [2.08, 8.963, 5.658], [1.762, 10.338, 6.488], [2.645, 7.499, 6.139], [8.332, 1.097, 7.138], [2.472, 10.2, 7.932], [7.482, 9.965, 5.318], [10.321, 6.966, 8.188], [2.41, 8.707, 10.076], [4.007, 6.961, 5.45], [0.412, 5.672, 9.149], [3.311, 9.937, 12.119], [2.395, 1.121, 5.734], [9.475, 10.224, 9.265], [3.916, 4.169, 9.846], [0.201, 0.15, 6.818], [9.241, 6.435, 7.066], [7.943, 5.784, 7.758], [10.459, 2.942, 10.024], [3.154, 8.936, 8.666], [0.673, 10.402, 11.245], [3.079, 2.814, 9.453], [5.884, 4.93, 5.165], [6.325, 4.391, 21.727], [6.327, 7.892, 21.72], [8.852, 0.898, 21.921], [0.888, 7.928, 19.602], [8.85, 7.896, 21.918], [5.068, 0.892, 23.304], [5.886, 0.836, 19.601], [10.318, 4.394, 23.316], [3.598, 7.888, 21.911], [4.699, 7.481, 18.096], [4.242, 0.884, 18.244], [1.078, 0.904, 21.723], [7.308, 0.807, 18.164], [2.276, 6.227, 20.178], [5.07, 4.39, 23.31], [8.658, 2.414, 18.398], [3.62, 9.348, 18.027], [6.358, 2.644, 23.684], [10.374, 5.988, 19.322], [1.074, 4.392, 21.733], [10.318, 7.895, 23.305], [8.726, 6.23, 18.188], [1.169, 4.391, 19.659], [3.919, 2.638, 23.739], [9.9, 0.776, 18.43], [7.448, 2.579, 20.103], [1.11, 9.646, 23.667], [9.47, 9.922, 16.176], [2.487, 9.642, 22.2], [1.076, 7.89, 21.723], [3.602, 0.895, 21.914], [3.92, 9.64, 23.725], [10.156, 8.019, 17.734], [1.161, 1.075, 19.309], [6.276, 4.375, 19.611], [4.909, 5.915, 19.876], [9.169, 6.15, 23.738], [10.322, 0.896, 23.308], [6.329, 0.902, 21.725], [2.482, 2.642, 22.213], [1.739, 9.914, 17.164], [6.358, 9.643, 23.672], [5.011, 2.801, 19.569], [7.734, 6.144, 22.21], [3.648, 2.804, 18.019], [8.85, 4.395, 21.93], [5.229, 4.442, 17.49], [3.92, 6.145, 23.736], [6.115, 7.813, 19.602], [7.737, 9.646, 22.208], [2.358, 2.692, 20.088], [10.308, 3.0, 19.436], [8.67, 9.639, 18.495], [7.863, 4.386, 18.36], [5.067, 7.889, 23.3], [2.482, 6.139, 22.212], [9.171, 9.645, 23.736], [8.69, 10.451, 14.437], [1.109, 6.146, 23.684], [7.734, 2.646, 22.215], [2.137, 9.732, 19.854], [9.876, 1.295, 13.715], [7.351, 9.621, 20.075], [7.497, 6.204, 20.043], [7.535, 7.896, 18.095], [1.637, 2.625, 14.512], [4.901, 9.484, 19.683], [9.941, 9.214, 19.93], [9.17, 2.644, 23.744], [6.358, 6.143, 23.676], [1.11, 2.642, 23.687], [3.599, 4.391, 21.927], [5.341, 10.28, 15.164], [1.041, 5.424, 12.157], [0.908, 8.017, 15.077], [4.678, 8.855, 12.502], [8.847, 2.818, 16.474], [3.836, 7.385, 12.81], [4.152, 3.003, 15.742], [10.977, 8.968, 16.469], [1.276, 8.32, 12.498], [5.608, 9.062, 13.936], [2.704, 4.744, 18.235], [2.583, 5.171, 12.926], [10.455, 6.33, 13.177], [10.599, 2.873, 13.665], [5.345, 4.395, 15.747], [5.0, 9.457, 16.605], [8.932, 5.562, 16.333], [3.498, 6.29, 18.758], [0.435, 3.761, 12.151], [3.959, 2.48, 12.831], [3.294, 2.143, 14.408], [2.322, 7.59, 18.146], [4.58, 5.513, 14.634], [3.77, 0.522, 14.771]]}, "run_times": ["melt and quench of 2 cells with the learned potential PET-MAD, 64 runs (168 atoms): 2,081 to 5,471 s each on 4 vCPUs (AMD EPYC, Intel Xeon).", "r²SCAN relaxation, 127 runs (168 atoms): 105 to 749 s each on 16 vCPUs (AMD EPYC, Intel Xeon).", "HSE06 single point, 4 runs (168 atoms): 431 to 1,491 s each on 16 vCPUs (AMD EPYC, Intel Xeon)."]}